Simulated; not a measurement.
{"series": "Loss of I from MI6 as a radical, in the gas", "what_changes": "the central atom, M", "about": "These values are gathered from the members' own records, and the series may have further members that aren't given here. A pair of members is compared in the methods that have both. The methods disagree on it if two put it in opposite orders, each by more than any stated margin, and it's otherwise too close to tell if one is within that margin. Signs are counted likewise. A percentage is null where the mean size is within the margin. Agreement between methods doesn't show that they're right.", "quantities": [{"quantity": "the reaction's enthalpy at 298 K, in kJ/mol", "methods_and_checks": ["Single points, in Gaussian bases, on PBE0-D3(BJ) structures, with shared vibrational and spin–orbit terms. CCSD(T) is in a triple-zeta basis, with MP2's correction to quadruple zeta. A member may never have been made. The check that follows covers only the members that are marked as within it. On 30 measured transition metals' bond enthalpies (nearly all to F, Cl or methyl, and none of them to Zr or Hf), ωB97M-V is off by a mean of 18 kJ/mol (4.8%), and passes the marks that were set beforehand."], "members": [{"member": "WI6", "note": "It's within the check. ωB97M-V's reaction energy is 44 kJ/mol below CCSD(T)'s 75 (both electronic), so the main value is unsure.", "ωB97M-V": 0.1, "PBE0-D3(BJ)": 62.4, "r²SCAN-D4": 77.4, "ωB97M(2)": 55.9, "CCSD(T)": 44.1}, {"member": "ReI6", "note": "It's within the check. Without the double hybrid the functionals' values of the reaction energy still span 50 kJ/mol, and no CCSD(T) decides between them. In ωB97M-V, ReI6 is a mixture of spins (⟨S²⟩ is 1.83, against 0.75 for a pure doublet), and its energy isn't corrected for that. Its own record has more doubts. ", "ωB97M-V": -4.5, "PBE0-D3(BJ)": 35.5, "r²SCAN-D4": 45.8, "ωB97M(2)": 10.2}], "agreement": {"margin": 4.0, "all methods": {"on_each_member's_sign": {"agree": 0, "disagree": 1, "too_close_to_tell": 1}, "on_each_pair's_order": {"agree": 1, "disagree": 0}}, "PBE0-D3(BJ) against ωB97M-V": {"on_each_member's_sign": {"agree": 0, "disagree": 1, "too_close_to_tell": 1}, "on_each_pair's_order": {"agree": 1, "disagree": 0}, "mean_difference": 51.1, "mean_absolute_difference_as_percent_of_the_mean_size": null, "mean_absolute_difference_in_changes_between_members_as_percent_of_their_mean_size": 484.8}, "r²SCAN-D4 against ωB97M-V": {"on_each_member's_sign": {"agree": 0, "disagree": 1, "too_close_to_tell": 1}, "on_each_pair's_order": {"agree": 1, "disagree": 0}, "mean_difference": 63.8, "mean_absolute_difference_as_percent_of_the_mean_size": null, "mean_absolute_difference_in_changes_between_members_as_percent_of_their_mean_size": 587.0}, "ωB97M(2) against ωB97M-V": {"on_each_member's_sign": {"agree": 0, "disagree": 1, "too_close_to_tell": 1}, "on_each_pair's_order": {"agree": 1, "disagree": 0}, "mean_difference": 35.2, "mean_absolute_difference_as_percent_of_the_mean_size": null, "mean_absolute_difference_in_changes_between_members_as_percent_of_their_mean_size": 893.5}}}, {"quantity": "the length of the bond that breaks, in Å", "methods_and_checks": ["Relaxed in PBE0-D3(BJ), in the DFT code. On 33 measured gas-phase bond lengths, PBE0-D3(BJ) is off by a mean of 0.009 Å (0.5%), and passes the marks that were set beforehand."], "members": [{"member": "WI6", "PBE0-D3(BJ)": 2.679}, {"member": "ReI6", "PBE0-D3(BJ)": 2.893}]}]}